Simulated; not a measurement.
{"material": "amorphous B₅₄N₄₆ at 2.151 g/cm³", "nominal_atomic_percent": {"B": 54.0, "N": 46.0}, "how_its_cells_were_made": "Learned potentials (NEPs) cooled 6 melts of about 100 atoms (starting temperature 4000 to 4400 K) at 8.8 to 560 K/ps, at the stated density. Of several coolings of each, the amorphous one of lowest energy was annealed by the learned potential PET-MAD. The amorphous ones were 4 from NEP89. VASP, in r²SCAN+rVV10 without spin, then relaxed each glass's atoms at 0 K. Springs hindered gas molecules from forming while it was hot. The density is an input. So fast a quench leaves far more dangling bonds than a real film has, and the composition may really crystallise or unmix.", "cell": "Number 1 of 4. One cell's values scatter about the glass's.", "atoms_in_the_cell": {"B": 54, "N": 46}, "structure": {"method": "A learned potential's quench, last relaxed in r²SCAN+rVV10 by our DFT code.", "cubic_cell_side_angstrom": 9.824, "positions_angstrom": {"B": [[5.78, 0.23, 2.34], [6.3, 4.51, 1.33], [5.74, 9.45, 0.02], [1.74, 8.15, 4.64], [3.06, 9.43, 9.29], [8.89, 2.01, 8.66], [5.99, 7.84, 3.68], [2.01, 5.82, 3.97], [1.26, 1.84, 4.97], [1.46, 9.79, 0.28], [8.54, 8.77, 4.91], [8.35, 2.22, 3.29], [0.06, 4.29, 6.23], [7.77, 1.96, 5.7], [6.35, 8.79, 8.38], [2.66, 6.89, 9.32], [3.82, 9.03, 3.54], [1.75, 5.56, 1.52], [3.26, 9.53, 1.19], [4.29, 4.82, 3.29], [4.04, 7.82, 7.43], [1.17, 8.28, 7.93], [7.78, 0.86, 0.98], [4.62, 2.99, 0.59], [3.13, 4.53, 9.51], [0.39, 3.93, 2.83], [1.27, 6.26, 6.23], [1.67, 0.47, 2.72], [1.17, 0.87, 7.81], [0.47, 9.29, 4.37], [3.84, 2.73, 4.71], [5.98, 1.84, 4.12], [3.97, 6.96, 5.0], [3.64, 5.57, 7.34], [4.53, 2.55, 2.31], [9.5, 3.07, 5.21], [8.25, 8.91, 6.84], [6.7, 6.02, 2.45], [8.48, 7.75, 2.64], [1.72, 3.18, 0.86], [0.5, 7.61, 0.65], [2.47, 2.22, 9.5], [6.58, 3.15, 8.88], [8.86, 9.33, 9.07], [9.49, 1.68, 6.2], [4.38, 3.28, 7.8], [8.53, 4.51, 8.4], [6.08, 7.94, 5.98], [0.0, 1.74, 1.61], [9.54, 6.09, 7.96], [9.63, 9.65, 6.15], [8.47, 6.1, 0.7], [2.48, 3.85, 6.14], [6.14, 2.34, 6.38]], "N": [[5.73, 2.8, 7.72], [6.57, 0.08, 1.12], [7.45, 5.37, 1.39], [1.19, 5.19, 2.85], [2.98, 9.69, 2.54], [9.27, 3.27, 3.76], [5.44, 8.28, 7.32], [0.16, 1.91, 7.69], [9.1, 7.26, 1.39], [7.83, 8.72, 8.22], [3.46, 5.78, 4.03], [1.74, 6.82, 0.7], [3.68, 3.1, 9.14], [9.04, 8.65, 3.62], [2.91, 8.14, 8.49], [1.09, 0.86, 3.97], [4.3, 9.59, 0.26], [9.01, 4.98, 7.14], [3.36, 5.72, 8.81], [1.35, 6.76, 4.92], [2.48, 2.61, 5.35], [8.43, 1.64, 1.98], [5.89, 3.57, 0.3], [0.93, 0.6, 1.48], [8.03, 3.19, 8.77], [8.59, 0.86, 9.54], [1.41, 4.78, 6.26], [7.4, 1.79, 4.31], [7.12, 7.25, 2.98], [5.18, 2.27, 5.25], [7.4, 8.52, 5.76], [0.47, 8.7, 9.4], [3.68, 6.72, 6.55], [8.84, 5.71, 9.2], [3.19, 8.26, 4.54], [3.73, 4.17, 6.86], [5.52, 5.1, 2.49], [5.45, 7.26, 4.91], [3.93, 3.38, 3.34], [1.05, 9.49, 7.09], [2.36, 4.46, 0.83], [5.42, 1.55, 2.81], [5.24, 8.96, 3.15], [0.6, 3.05, 1.68], [2.18, 0.89, 8.92], [0.73, 6.95, 7.45]]}}, "density": {"method": "It's an input.", "g_per_cm3": 2.15}, "pressure": {"method": "The static pressure at that density, in r²SCAN+rVV10 by our DFT code.", "known_error": "It was within 1.5 GPa of VASP's in 19 films. It depends on the quench, and isn't a prediction of a deposited film's stress.", "gpa": -3.7}, "thermal_conductivity": {"method": "Calculated by the harmonic theory of Allen and Feldman, in r²SCAN+rVV10 without spin, by our plane-wave PAW DFT code. That relaxed the cell's atoms again at its volume, to 0.003 eV/Å, and found its force constants by perturbation theory, at 500 eV and the k-point (¼, ¼, ¼). They were interpolated to 4×4×4 wavevectors, with the long-ranged forces of the Born charges. A mode's diffusivity sums its couplings to the others by the heat flux, and we gave that sum's delta function a Gaussian's standard deviation of 2.4 meV, which is four spacings of the lower half of the modes. The modes have Bose–Einstein statistics, and the structure is frozen at every temperature. Anharmonicity, the long free paths of sound waves, any electrons' heat and a film's interfaces are left out.", "known_error": "It failed its check, and can read far too low. For 17 films of silicon nitride, silicon and carbon at room temperature, it gave a median 0.7 of the measured value, and 0.4 to 1.0 for eight in ten. It told them apart no better than one constant does. Hydrogenated silicon came out at a third of the measured value, and a bulk diamond-like carbon at under a tenth. Three carbon films read 0.8 to 1.5 at room temperature, and 0.4 to 0.9 at 100 K.", "cautions": ["Some of these results are doubtful; see the notes after them."], "at_300_k_w_per_m_k": 1.47, "along_x_y_and_z_at_300_k_w_per_m_k": [1.51, 1.21, 1.69], "by_temperature_w_per_m_k": {"100 K": 0.406, "150 K": 0.7, "200 K": 0.99, "250 K": 1.25, "300 K": 1.47, "400 K": 1.81, "500 K": 2.04, "600 K": 2.2}, "notes_on_the_results": {"cautions": ["In this cell, halving or doubling the Gaussian changes the value at 100 K by 16%."]}}, "dielectric_response": {"method": "Perturbation theory in r²SCAN+rVV10 by our DFT code, on a shifted 2×2×2 mesh, with the ions' part from the harmonic modes at Γ. One soft mode can dominate that part in a cell.", "known_error": "These weren't checked against measurements, and defect levels in a quenched cell's gap can inflate them. In 16 cells the electronic constant was a median 7% above that of a method in VASP, and the static one 11%.", "electronic_dielectric_constant": 4.45, "static_dielectric_constant": 6.68, "mean_born_charges_e": {"B": 1.85, "N": -2.17}}, "notes_on_the_results": {"remarks": ["2 of the 6 melts ended with crystallites or stacked layers, and are left out."]}, "run_times": ["r²SCAN+rVV10 relaxation, perturbation theory with a field and Allen–Feldman sums in our DFT code (100 atoms): 447 s on 16 vCPUs (AMD EPYC)."]}